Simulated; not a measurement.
{"formula": "Na4Pu3MoN8", "space_group": "Cm", "property": "refractive index and optical absorption", "method": {"name": "r²SCAN by independent particles, moved to HSE06's gap, without excitons, local fields, phonons or spin–orbit coupling", "program": "dft", "known_error": "We have no test on magnets, and in our tests on 54 other crystals with direct gaps over 1.2 eV, it missed the refractive index measured below the gap by 3% on average."}, "notes": ["Spin–orbit coupling, which is left out, splits a partly filled f shell, and may change the gap and this spectrum markedly.", "The onsets share the error of HSE06's gap. We have no test on such magnets, and in our tests on four magnetic dioxides of actinides HSE06 missed the measured gap by 0.3 eV on average.", "Coordinates of k are in the reciprocal axes of the conventional cell.", "The remaining notes are on the crystal's structure and ground state.", "A partly filled 5f shell has several states in r²SCAN, and a calculation can end in one that is up to 0.1 eV per atom above the lowest, with another gap and another ranking of the magnetic orders. In our tests, r²SCAN's volumes for metals with moments on plutonium ran from 6% too small to 10% too large. An order of the 5f electrons can distort a crystal far more here than it really does: in our tests it strained a cubic one by 3.5%.", "The ground state's moments on plutonium are the spins alone, without the orbital moments that spin–orbit coupling brings. The real moments on plutonium, and their order, may be quite different, and in many such metals they vanish.", "r²SCAN puts the filled 5f levels of plutonium too high and the empty ones too low, so the real gap may be much wider than r²SCAN's.", "r²SCAN can choose the wrong magnetic order, or give one to a crystal that really has none."], "caution": "Some of these results are doubtful; see the notes after them.", "values": {"refractive_index_at_long_wavelengths": 4.93, "electronic_permittivity": 24.3, "refractive_index_at_589_nm": 2.77, "refractive_index_at_589_nm_by_polarisation": {"at 46° from a": 2.53, "at 12° from c": 2.7, "along b": 3.09}, "birefringence_at_long_wavelengths": 4.503, "birefringence_at_589_nm": 0.559, "abbe_number": null, "onset_of_direct_absorption_at_1_per_μm_eV": 0.42, "onset_above_band_gap_eV": 0.09, "onset_of_direct_absorption_at_10_per_μm_eV": 0.46, "direct_absorption_at_589_nm_per_μm": 18, "efficiency_of_an_ideal_solar_cell_0.5_μm_thick_by_direct_absorption_percent": 6.0}, "structure": {"cell": {"a": 11.987, "b": 6.614, "c": 6.811, "beta": 123.98}, "sites": [["Na", "2a", 0, 0, 0], ["Na", "2a", 0.4962, 0, 0.0035], ["Na", "4b", 0.2484, 0.2607, 0.0111], ["Pu", "2a", 0.4983, 0, 0.5034], ["Pu", "4b", 0.2494, 0.2522, 0.4984], ["Mo", "2a", 0.026, 0, 0.5281], ["N", "2a", 0.2102, 0, 0.711], ["N", "2a", 0.2648, 0, 0.3051], ["N", "2a", 0.7363, 0, 0.6915], ["N", "2a", 0.739, 0, 0.2886], ["N", "4b", 0.0129, 0.2261, 0.3208], ["N", "4b", 0.4807, 0.2608, 0.6877]], "relaxed_in": "r²SCAN", "starting_structure": "a calculated one from the Alexandria database"}, "ground_state": {"method": "r²SCAN", "program": "dft", "energy_above_hull_meV_per_atom": 55, "magnetic_order": "ferromagnetic", "kind_of_order_is_decided_in_this_method": false}, "notes_on_the_results": {"notes": ["Every transition is moved up by 0.22 eV, which makes the least direct gap 0.42 eV, as in HSE06. The band gap in HSE06 is 0.32 eV, and without phonons nothing is absorbed between the two. The calculated cell is nearly 4 copies of a smaller one, whose bands it folds together, so the least direct gap here may be an indirect gap of that smaller cell.", "The transition across r²SCAN's least direct gap, at a point near k = (0.58, 0.24, −0.44) in this cell's folded zone, is weak: its Kane energy 2|p|²/m is 0.36 eV, as a mean over polarisations. No transition at that point up to 3.0 eV higher has a mean Kane energy of 1 eV. But absorption is strong just above that gap, so the transition across the least direct gap doesn't describe the edge.", "Some polarisation reaches 1 per μm at 0.42 eV, and at 0.57 eV all of them do, a spread of 0.15 eV. The first polarisation lies along b and the last nearly perpendicular to the ab plane, 90° apart.", "Up to 7 eV, the mean ε₂, smoothed by 0.1 eV, has peaks of 31 at 0.6 eV, 6.7 at 2.3 eV and 6.5 at 4.5 eV.", "Light of 589 nm lies above the direct gap, so the index there is the real part of a complex one, which we haven't tested and which can change fast with the wavelength. The mean index doesn't rise from 656 nm to 486, where it is 2.69 and 2.62, so it has no Abbe number.", "Sunlight (AM1.5G) offers 68.5 mA/cm² above the band gap of 0.32 eV, of which a film 500 nm thick on a mirror, with no reflection at its front, absorbs 66.8 by direct transitions. With only the radiative loss of a perfect absorber with that gap, a film's efficiency would be 6.0%. That is as uncertain as the absorption near the edge.", "The shift exceeds the gap that it corrects, so the strength of the absorption near the edge is uncertain. Where that absorption is strong, the index is uncertain too, even at long wavelengths. In a magnet one shift for all transitions is crude, and those within an ion's own shell, which colour many such crystals, are missing. With Pu, spin–orbit coupling could lower the edge by anything from almost nothing to about 1.2 eV, and no value from this spectrum is corrected for that. If p, d or f levels of Pu form a band edge, spin–orbit coupling mixes them, which can brighten a weak or forbidden transition, though not one that parity forbids, and can shrink the spread between polarisations. r²SCAN misplaces the f levels of Pu, so the transitions from or to them are unreliable.", "HSE06 can hold up moments and open a false gap in a compound of a 4d or 5d metal that is really a metal, as many ruthenates and molybdates are.", "The remaining notes are on the crystal's structure and ground state.", "The crystal's relaxation began in space group R-3m with 16 atoms in the primitive cell, and didn't keep that symmetry.", "The magnetic order is undecided, since an order that lay near or below parallel spins in rougher runs has no final run on this structure."]}, "run_times": {"this_property": ["HSE06 single point with band energies, 5 runs (16 atoms, 36 k-points, spin-polarised): from 20 min (bands at 11 k-points) to 33 min (bands at 16 k-points) on 16 vCPUs (Intel Xeon), summing to 2.0 h.", "PBEsol+U single point, 2 runs (16 atoms, 16 k-points, spin-polarised): 44 to 91 s each on 4 vCPUs (Intel Xeon).", "PBEsol+U search for the lowest filling of the orbitals (16 atoms, 16 k-points, spin-polarised, light settings): 3.5 min on 4 vCPUs (Intel Xeon).", "r²SCAN single point with independent-particle optics, 2 runs (16 atoms, 10×10×10 k-mesh, spin-polarised): 23 min (1 k-point for the optics, 60 empty bands) and 3.4 h (90 empty bands, k·p interpolation between the k-points) on 16 vCPUs (Intel Xeon).", "Together these used 94 vCPU-hours."]}}